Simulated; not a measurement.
{"formula": "Au2In", "space_group": "Cmc2_1", "property": "Bader charges", "method": {"name": "r²SCAN, with Bader's analysis of the density", "program": "our DFT code", "known_error": "In our tests on over 100 crystals, our DFT code's and VASP's mean charges of an element differed by 0.01 e in the median, and by about 0.3 e at most, in perchlorates, where our DFT code's match a calculation with all the electrons."}, "notes": ["Sites are numbered by element in the order of the structure's list, and are given only where an element's atoms differ by 0.05 e or more.", "A Bader charge is not an oxidation state: in a salt it's usually smaller, and in an alloy it also counts how the atoms share the space.", "Our own script averages the atoms' charges, and gives any maximum of the density on a bond between two like atoms of a non-metal or metalloid to those atoms.", "Electrons between the atoms, as in an electride, count as an atom's unless the density has a maximum there.", "The values leave out spin–orbit coupling."], "structure": {"cell": {"a": 3.767, "b": 9.458, "c": 6.77}, "sites": [["Au", "4a", 0, 0.0693, 0], ["Au", "4a", 0, 0.3835, 0.1846], ["In", "4a", 0, 0.3274, 0.782]], "relaxed_in": "r²SCAN", "starting_structure": "a calculated one from the Alexandria database"}, "values": {"mean_charges_e": {"Au": -0.43, "In": 0.87}, "charges_of_unlike_sites_e": {"Au1": -0.37, "Au2": -0.49}, "mean_basin_volumes_Å3": {"Au": 21.5, "In": 17.2}}, "ground_state": {"method": "r²SCAN", "program": "our DFT code", "energy_above_hull_meV_per_atom": 3, "magnetic_order": "none"}, "run_times": {"this_property": ["Our DFT code, r²SCAN single point with Bader charges (6 atoms, 800 k-points): 43 s on 4 vCPUs (AMD EPYC)."]}}